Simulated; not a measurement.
{"formula": "MgCN2", "space_group": "R-3m", "property": "a calculation that gave no result", "of": {"calculation": "a search for hops corrected in HSE06", "settings": {"ion": "Mg", "by": "interstitial", "directions": 1}}, "method": {"name": "a search for hops corrected in HSE06, for the crystal as relaxed in r²SCAN", "program": "dft"}, "notes": ["The remaining notes are on the crystal's structure and ground state.", "The gap in r²SCAN is typically 20 to 30% too narrow, by our tests."], "caution": "The crystal's structure or ground state is in some doubt; see the notes after the results.", "structure": {"cell": {"a": 3.264, "c": 14.125}, "sites": [["Mg", "3a", 0, 0, 0], ["C", "3b", 0, 0, 0.5], ["N", "6c", 0, 0, 0.4134]], "relaxed_in": "r²SCAN", "starting_structure": "a calculated one from the Materials Project"}, "ground_state": {"method": "r²SCAN", "program": "dft", "energy_above_hull_meV_per_atom": 0, "magnetic_order": "none"}, "notes_on_the_results": {"notes": ["No barrier is given for interstitial Mg, since HSE06's saddle wasn't reached in 10 steps. The search ran in the learned potential PET-MAD, in a supercell of 64 atoms that repeats every 8.9 Å, with the crystal's lattice held. The interstitial is made by adding Mg²⁺, against a uniform background charge. The lattice is r²SCAN's, and HSE06's own could give another barrier. r²SCAN by the DFT code ran first, and put the saddle that seems to limit the path at 0.15 eV, with no correction for the cell's size. That isn't HSE06's value. As the potential relaxes it in this supercell, without DFT, the interstitial can rest in several forms. Form A is at (0.67, 0.33, 0.15), with 3 C at 2.08 Å and 6 N at 2.12 to 2.46 Å. Form B, which is 0.03 eV higher, is at (0.67, 0.33, 0.09), with 4 N at 1.98 to 2.12 Å and 3 C at 2.32 Å. In HSE06, form B is the lowest, and form A is 0.10 eV higher. Energies are counted from the interstitial's lowest form, and the potential's values, in the same supercell, are in brackets. Those, and the lengths of the hops, come from structures that the potential relaxed and DFT didn't. The interstitial's hops calculated in HSE06 are one from form B to form A, in which 2 atoms move together, by 2.80 and 2.25 Å, with its saddle at 0.17 eV (0.22); one from form B to form B, in which 2 atoms move together, by 2.25 and 2.25 Å, at 1.36 eV (0.23). DFT's steps broke off before they had settled the saddle at 1.36 eV, so that energy is only the last step's, and is no result. The potential's own energies, on structures that it relaxed and DFT didn't, give 0.22 eV in this supercell. Taken as they stand, DFT's give a path in the ab plane at 0.17 eV. That figure comes from a run that broke down, so it is no result. The potential's own figures are also in doubt, since the top of a hop that may decide the barrier changes from 0.23 to 0.00 eV between supercells of 64 and 256 atoms. Within one search, any second potential only recalculates the energies, with no atom moved, and its figures aren't given here.", "The remaining notes are on the crystal's structure and ground state.", "Learned potentials relaxed some other structures of this formula and put them higher, and DFT didn't calculate them, so one may still be lower."]}, "run_times": {"this_calculation": ["HSE06 single point, 23 runs: from 4 s (4 atoms, 108 k-points) to 27 s (65 atoms, 1 k-point, charged cell) on 16 vCPUs (AMD EPYC), summing to 7.8 min.", "r²SCAN single point, 8 runs: from 2 s (4 atoms, 108 k-points) to 13 s (65 atoms, 1 k-point, charged cell) on 4 vCPUs (AMD EPYC), summing to 79 s.", "The learned potential PET-MAD, relaxations and nudged elastic bands for an interstitial's hops (65 atoms, at least 19 paths, minima and saddles relaxed again with 257 atoms): 2.1 h on 16 vCPUs (AMD EPYC).", "The learned potential PET-MAD, finite-difference Hessian to precondition DFT's steps, 4 runs (65 atoms): 44 to 63 s each on 4 vCPUs, summing to 3.9 min.", "Together these used 36 vCPU-hours."]}}